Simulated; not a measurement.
{"formula": "Na4PoSe", "space_group": "P4/mmm", "property": "electric field gradients and quadrupole couplings", "method": {"name": "r²SCAN+rVV10", "program": "dft", "known_error": "In our tests on 74 crystals, 83 quadrupole couplings of various elements lay typically 10% from the measured ones, and within 25% four times in five, though small ones can be far off."}, "notes": ["The gradients are for atoms at rest. Vzz is the tensor's principal value of largest size. A coupling is the size of eQVzz/h, for the isotope's tabulated quadrupole moment Q (Stone, IAEA, INDC(NDS)-0833, 2021).", "Spin–orbit coupling is left out, which can move the gradients at and beside Po. In our tests it moved some heavy elements' by next to nothing, and Bi's in Bi₂Se₃ by over half.", "We haven't compared a gradient at Po with measurement, so the known error doesn't cover it.", "The remaining notes are on the crystal's structure and ground state.", "Nearly all the compounds of Po from which the hull is built are copies of like elements' compounds, so a missing competing phase is likelier than usual.", "Without spin–orbit coupling, the gap in r²SCAN+rVV10 of a compound of Pb, Bi or Po can be far wider than the real one, as it is in PbTe and Bi₂Te₃.", "With spin–orbit coupling a gap in r²SCAN+rVV10 is usually too narrow, so it needn't be nearer the real one than the gap without."], "caution": "Some of these results are doubtful; see the notes after them.", "values": {"sites": {"Na": {"Vzz_1e21_V_per_m2": -0.174, "asymmetry": 0.92, "Vzz_axis": "at right angles to c", "isotope": "23Na", "quadrupole_coupling_size_MHz": 0.436, "highest_NQR_line_MHz": 0.247}, "Po": {"Vzz_1e21_V_per_m2": 14.0, "asymmetry": 0.0}, "Se": {"Vzz_1e21_V_per_m2": -3.19, "asymmetry": 0.0}}}, "structure": {"cell": {"a": 4.989, "c": 7.15}, "sites": [["Na", "4i", 0, 0.5, 0.2676], ["Po", "1a", 0, 0, 0], ["Se", "1d", 0.5, 0.5, 0.5]], "relaxed_in": "r²SCAN+rVV10", "starting_structure": "a guess, made by putting other elements into another crystal's structure, with its cell estimated from like compounds, by learned potentials and a fit to DFT's volumes"}, "ground_state": {"method": "r²SCAN+rVV10", "program": "dft", "energy_above_hull_meV_per_atom": 20, "magnetic_order": "none"}, "notes_on_the_results": {"notes": ["Where the asymmetry is near 1, Vzz's sign and axis say little."]}, "run_times": {"this_property": ["r²SCAN+rVV10 single point with electric field gradients (6 atoms, 216 k-points): 14 s on 4 vCPUs (Intel Xeon)."]}}